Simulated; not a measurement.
{"title": "The residual resistivity of amorphous Ti60C15N25", "composition, at.%": {"Ti": 60.0, "C": 15.0, "N": 25.0}, "series": ["The residual resistivity of amorphous Ti–C–N with Ti:C about 4:1", "The residual resistivity of amorphous Ti–C–N with about 25 at.% N"], "method": "The Kubo–Greenwood formula, summed by our own script on the levels and velocities of plane-wave PAW DFT in VASP 6.6.1, in r²SCAN, PBEsol and LDA, all on structures that PBEsol relaxed at 520 eV on 2×2×2 k-points. Each method has one self-consistent run on each cell, on 8 other inequivalent k-points, at 400 eV, with a Gaussian smearing of 0.1 eV and the PBE PAW datasets C, N and Ti_pv. The runs have no spin, and no moments were tried. A periodic cell conducts perfectly by itself, so each one's conductivity, as a mean over directions, was summed with an added scattering rate η of 0.1 to 0.5 eV (a Lorentzian's half width), and fitted to 1/(ρ + aη) + cη. The result is the cells' mean ρ, and the extrapolation is our own. The atoms are at rest, so it leaves out phonons, as well as grain boundaries, surfaces, spin–orbit coupling and localisation beyond the cell.", "structures found by": "Three glasses of 140 atoms in a cube were quenched on the learned potential PET-MAD-XS, which has no spin, with every mass set to 40 u. Each random packing was held at 4200 K for 4 ps, cooled to 1260 K at a fixed volume, in 1 or 20 ps, and then further at zero pressure. The learned potential PET-MAD relaxed its atoms, and PBEsol then relaxed those and its volume. That is a far faster quench than any real one, and a deposited film may be less dense, differently ordered, partly crystalline or of several phases.", "our tests": "We haven't tested the size of the glass's cell, or the speed of its quench.", "lab check": "This method missed its lab check on glasses. r²SCAN (or PBEsol, for one with moments) was off by a factor of 1.5 on average, where our limit for passing is 1.35, against the measured resistivities of 14 amorphous alloys of transition metals with Si, Al or N. It was too low for 12 of them, and sevenfold too low for the richest in Si. It also put two of Ti with Si in the wrong order, among three pairs that differ only in composition. All were of two elements, only one had N, and none had Cu, Ru, Rh, Ir, B, C, O or two transition metals.", "doubts": ["Some of these results are doubtful; see the notes after them."], "results": {"r²SCAN": {"the residual resistivity, in µΩ·cm": 234, "the same from each cell alone, µΩ·cm": [249, 232, 221], "the same from η of 0.2 to 0.6 eV, µΩ·cm": 231, "states at the Fermi level, per eV and atom": 0.53}, "PBEsol": {"the residual resistivity, in µΩ·cm": 218, "the same from each cell alone, µΩ·cm": [229, 220, 207], "the same from η of 0.2 to 0.6 eV, µΩ·cm": 216, "states at the Fermi level, per eV and atom": 0.59}, "LDA": {"the residual resistivity, in µΩ·cm": 216, "the same from each cell alone, µΩ·cm": [226, 217, 204], "the same from η of 0.2 to 0.6 eV, µΩ·cm": 214, "states at the Fermi level, per eV and atom": 0.6}}, "the methods' range, as % of their mean": 8, "each element's rough share of the states at the Fermi level within the atoms' spheres, in r²SCAN, %": {"Ti": 95, "C": 2, "N": 3}, "the relaxed cells, in PBEsol": {"density, g/cm³": 4.83, "shortest and typical distance from an atom of the first element to the nearest of the second, Å": {"C–C": [1.42, 3.06], "C–N": [2.45, 2.83], "C–Ti": [1.92, 2.07], "N–N": [2.51, 2.8], "N–Ti": [1.91, 1.98], "Ti–Ti": [2.45, 2.69]}}, "the first cell": {"vectors, Å": [[11.803, 0.0, 0.0], [0.0, 11.803, 0.0], [0.0, 0.0, 11.803]], "atoms, Å": [["C", 1.4, 3.12, 2.4], ["C", 5.06, 9.5, 8.9], ["C", 5.76, 3.36, 1.6], ["C", 1.29, 7.85, 7.27], ["C", 7.28, 10.79, 10.34], ["C", 3.8, 2.79, 7.0], ["C", 3.63, 4.28, 6.95], ["C", 2.89, 6.46, 4.68], ["C", 0.9, 2.08, 7.93], ["C", 4.09, 3.96, 10.86], ["C", 9.39, 4.16, 7.0], ["C", 11.76, 10.47, 6.65], ["C", 7.77, 5.98, 2.01], ["C", 7.04, 3.85, 4.33], ["C", 9.86, 2.76, 9.32], ["C", 6.48, 6.98, 5.81], ["C", 4.51, 0.54, 9.12], ["C", 2.7, 6.99, 10.13], ["C", 1.23, 0.98, 4.66], ["C", 5.22, 0.4, 3.67], ["C", 0.51, 8.82, 1.01], ["N", 0.38, 4.54, 9.62], ["N", 4.86, 9.62, 5.56], ["N", 5.59, 6.92, 9.56], ["N", 7.08, 5.0, 11.35], ["N", 3.86, 7.01, 7.21], ["N", 3.27, 1.55, 1.1], ["N", 6.59, 9.26, 2.24], ["N", 9.73, 3.82, 0.91], ["N", 2.23, 10.94, 7.95], ["N", 10.73, 6.36, 7.86], ["N", 1.63, 5.2, 0.59], ["N", 8.07, 10.37, 6.48], ["N", 5.71, 1.2, 11.53], ["N", 1.81, 0.51, 10.91], ["N", 3.86, 5.19, 2.22], ["N", 1.97, 9.41, 4.62], ["N", 7.85, 0.08, 4.42], ["N", 6.45, 4.4, 7.8], ["N", 11.17, 6.83, 3.03], ["N", 10.09, 1.9, 5.3], ["N", 2.37, 11.15, 2.63], ["N", 7.61, 0.99, 8.08], ["N", 11.53, 0.37, 1.14], ["N", 9.3, 9.25, 1.5], ["N", 4.83, 7.3, 0.83], ["N", 10.53, 10.93, 3.66], ["N", 7.76, 7.17, 8.22], ["N", 10.78, 10.91, 9.2], ["N", 9.64, 0.19, 11.29], ["N", 8.72, 8.31, 10.81], ["N", 3.57, 9.8, 11.52], ["N", 8.52, 1.07, 1.84], ["N", 0.84, 4.2, 5.07], ["N", 8.14, 8.13, 4.4], ["N", 11.66, 7.99, 10.08], ["Ti", 2.85, 1.2, 8.05], ["Ti", 7.91, 3.4, 2.23], ["Ti", 9.87, 7.12, 4.55], ["Ti", 2.93, 8.39, 8.33], ["Ti", 7.99, 3.06, 8.15], ["Ti", 5.28, 10.93, 10.75], ["Ti", 7.28, 5.9, 4.07], ["Ti", 11.51, 4.99, 3.55], ["Ti", 4.82, 9.16, 1.34], ["Ti", 3.7, 1.67, 10.87], ["Ti", 8.22, 6.56, 11.73], ["Ti", 0.12, 4.02, 0.94], ["Ti", 7.79, 5.6, 6.89], ["Ti", 6.28, 11.02, 5.43], ["Ti", 6.08, 8.54, 4.28], ["Ti", 4.45, 8.2, 10.58], ["Ti", 6.93, 11.23, 2.7], ["Ti", 2.64, 1.4, 3.08], ["Ti", 9.66, 7.56, 9.09], ["Ti", 5.2, 1.35, 1.61], ["Ti", 8.13, 8.01, 2.45], ["Ti", 3.32, 3.6, 1.15], ["Ti", 9.01, 3.56, 5.06], ["Ti", 5.91, 5.53, 1.27], ["Ti", 11.12, 7.85, 6.72], ["Ti", 4.71, 6.0, 5.66], ["Ti", 2.89, 11.35, 0.78], ["Ti", 0.34, 0.12, 8.15], ["Ti", 8.04, 8.33, 6.53], ["Ti", 9.28, 10.22, 10.3], ["Ti", 11.2, 5.05, 6.31], ["Ti", 0.78, 6.73, 1.56], ["Ti", 1.87, 3.88, 8.19], ["Ti", 5.69, 1.27, 7.23], ["Ti", 9.37, 0.97, 3.6], ["Ti", 7.02, 8.51, 9.69], ["Ti", 3.98, 5.88, 8.94], ["Ti", 4.31, 10.65, 7.33], ["Ti", 3.29, 6.25, 0.34], ["Ti", 2.72, 10.85, 9.87], ["Ti", 1.75, 2.63, 6.0], ["Ti", 6.47, 1.23, 9.69], ["Ti", 0.74, 6.55, 8.99], ["Ti", 9.35, 0.83, 9.34], ["Ti", 3.91, 10.58, 3.84], ["Ti", 10.93, 8.77, 2.54], ["Ti", 8.77, 3.77, 10.93], ["Ti", 7.05, 10.76, 8.18], ["Ti", 5.13, 3.97, 3.4], ["Ti", 11.22, 0.29, 5.45], ["Ti", 0.06, 2.53, 3.95], ["Ti", 3.9, 6.98, 2.97], ["Ti", 0.43, 11.62, 2.87], ["Ti", 9.81, 5.64, 1.76], ["Ti", 11.79, 9.6, 4.81], ["Ti", 9.77, 11.12, 1.4], ["Ti", 10.61, 8.31, 11.71], ["Ti", 8.91, 10.12, 4.59], ["Ti", 4.88, 3.41, 8.78], ["Ti", 0.07, 2.55, 9.86], ["Ti", 10.68, 2.5, 7.2], ["Ti", 1.95, 11.11, 5.92], ["Ti", 1.2, 1.67, 0.71], ["Ti", 1.94, 9.19, 2.51], ["Ti", 4.1, 1.34, 5.23], ["Ti", 6.94, 5.55, 9.4], ["Ti", 10.31, 4.74, 8.9], ["Ti", 6.71, 1.78, 4.41], ["Ti", 2.18, 5.98, 6.55], ["Ti", 2.09, 4.5, 10.63], ["Ti", 6.01, 3.32, 11.4], ["Ti", 10.12, 1.82, 0.68], ["Ti", 8.51, 0.7, 6.32], ["Ti", 1.05, 7.29, 4.31], ["Ti", 2.4, 4.62, 3.69], ["Ti", 7.49, 9.55, 0.39], ["Ti", 11.71, 11.49, 10.98], ["Ti", 1.62, 8.55, 11.09], ["Ti", 7.68, 0.55, 0.07], ["Ti", 5.63, 3.69, 6.1], ["Ti", 3.32, 8.37, 5.6], ["Ti", 0.42, 9.4, 8.63], ["Ti", 9.87, 10.29, 7.44], ["Ti", 5.64, 7.81, 7.61]]}, "notes_on_the_results": {"doubts": ["Up to 4 of a cell's light atoms ended within 1.6 Å of another, and so are bonded to each other.", "A glass began to crystallise in its first quench, and was cooled again faster.", "A relaxation stopped early, with forces of up to 0.43 eV/Å and pressures of up to 0.4 GPa."]}, "run_times": ["melting and quenching, on the learned potential PET-MAD-XS, 3 runs (140 atoms): 863 to 2,270 s each on 4 vCPUs (AMD EPYC, Intel Xeon).", "relaxations with the learned potential PET-MAD, and not DFT, 3 runs (140 atoms): 24 to 29 s each on 4 vCPUs (AMD EPYC).", "PBEsol relaxation, in VASP, 8 runs (140 atoms): 2,342 to 4,470 s each on 32 vCPUs (AMD EPYC).", "r²SCAN single point with optical matrix elements, in VASP, 3 runs (140 atoms): 1,372 to 1,798 s each on 32 vCPUs (AMD EPYC).", "PBEsol single point with optical matrix elements, in VASP, 3 runs (140 atoms): 650 to 1,399 s each on 32 vCPUs (AMD EPYC).", "LDA single point with optical matrix elements, in VASP, 3 runs (140 atoms): 710 to 1,427 s each on 32 vCPUs (AMD EPYC, Intel Xeon)."]}